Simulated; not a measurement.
{"step": "C2H5* → CH3CH* + H*", "face": "TiSi(210)", "about": "Part of a network of reactions for the thermal atomic layer deposition of TiSi on itself. The slab was cut from the crystal at rev-vdW-DF2's lattice (a = 6.520, b = 3.632, c = 4.994 Å), and is 8.2 Å thick, with its lowest 56% of atoms held and Si outermost. In rev-vdW-DF2 it had the lowest surface energy of 38 endings of 9 low-index faces that aren't polar, each in its smallest cell, at chemical potentials midway between those of the film's equilibria with its two neighbouring solids. In rev-vdW-DF2's tests of this slab with Cl, CO and an adatom, a finer k-mesh than the energies' moved an energy of adsorption by up to 0.005 eV (0.3%), a wider cell (where the site was the same) by 0.006 eV (0.4%), and more held layers by 0.03 eV (1.6%), where the percentages are of those energies' mean size.", "method": "Plane-wave PAW DFT in our DFT code. rev-vdW-DF2 made the structures and vibrations, from starts that learned potentials proposed, and r²SCAN+rVV10, optB88-vdW and RPBE are single points on those structures. optB88-vdW is close kin to rev-vdW-DF2, so their agreement shows little, and RPBE has no dispersion, so it binds large fragments too weakly. A star marks what is adsorbed. Each fragment is alone in its cell on a clean face, where a film that grows is crowded and rough. Energies are electronic, with no zero-point energy unless they say so. The slab is Ti32Si32, with its lowest 36 atoms held, in a cell of 0.97 nm² by 25 Å, with a dipole correction. Its k-mesh is 2×2 shifted for structures and 3×3 shifted for energies, which are extrapolated from a Gaussian smearing of 0.2 eV. Each energy had a search for lower electronic states. rev-vdW-DF2's also tested for a magnet, and the other methods have spin only where it found one. Wavenumbers are with the slab held still, so by the reduced mass the stretch of a bond to one of its atoms is too low, by up to about half where that atom is much the lighter. Reactants and products are each at their lowest found, and apart, from runs that aren't among those timed here. Atoms count as bonded within 1.22 times the sum of their covalent radii plus 0.1 Å, and hollows of different stacking aren't told apart.", "search": "The learned potential PET-MAD began 18 scans and 40 guesses with the bonds half made, and refined the lowest, which it also tried at 24 other places. Another learned potential climbed from 32 copies of the lowest tops. DFT tried 3 of the lowest paths, and a lower one may exist. Moves between sites and conformers are taken to be faster than the step. One calculator jumped between all these structures, which is the likely cause of any warning on its trajectory's energy.", "known_errors": ["Against 15 barriers of small molecules on Ru, Rh, Ir and NiAl, derived from measurements (three are those of functionals that match molecular beams, one of them RPBE), the mean absolute error was 0.41 eV (46% of the mean size) in rev-vdW-DF2, 0.50 (55%) in r²SCAN+rVV10, 0.35 (39%) in optB88-vdW and 0.16 (18%) in RPBE. On average rev-vdW-DF2 put the 7 from the gas 0.56 eV (77%) too low, the 5 splittings on the surface 0.29 eV (31%) too low and the 3 recombinations 0.28 eV (22%) too high. In rev-vdW-DF2, 29 differences between them of over 0.2 eV (0.87 on average) were 58% off, and 86% had the right sign. So rev-vdW-DF2 missed our pass mark (0.2 eV and 25%, with differences under 50% off and 85% right in sign). RPBE met it. Trends between faces are barely tested. No measured case had a halogen, a precursor or a large ligand, or was on Mo or a silicide.", "A random 162 steps were searched again on PET-MAD alone, about three times as hard and from another seed. In rev-vdW-DF2 its top was over 0.1 eV lower (about 14% of a typical barrier) in 24, and that much higher in 11. Only 10 of the lower ones were converged saddles that lead to the products, and those were at most 0.5 eV lower.", "As a test of the program alone, VASP made r²SCAN+rVV10 single points on the same structures for 1099 steps of smaller fragments without spin. Its barriers differed from our DFT code's by a mean 0.004 eV (0.6% of their mean size), and by at most 0.03."], "outcome": "The top is a saddle that was converged on DFT's forces, with a negative curvature along its mode. DFT relaxations from its two sides gave the structures before and after it. Those could stop at 0.05 eV/Å, so either may be a shelf and no true minimum.", "top_above_the_reactants_eV": {"rev-vdW-DF2": 0.65, "r²SCAN+rVV10": 0.68, "optB88-vdW": 0.75, "RPBE": 0.93, "range": "0.28 eV, 37% of their mean size (0.10 eV without RPBE)"}, "reaction_energy_eV": {"rev-vdW-DF2": -0.27, "r²SCAN+rVV10": -0.27, "optB88-vdW": -0.2, "RPBE": 0.08, "range": "0.35 eV, 171% of their mean size (0.07 eV without RPBE)", "signs": "differ, but only by RPBE's"}, "rates": {"about": "By transition-state theory, at kT/h over the highest in free energy of the top and the two sides, with no tunnelling, diffusion or count of equivalent paths. Where two fragments meet, a constant is per site, and is to be multiplied by both coverages. The adsorbate's atoms vibrate harmonically on a rigid slab, with imaginary modes and those under 50 cm⁻¹ raised to that, which understates the entropy of what is loosely bound.", "°C": [200, 300, 400], "forward": {"rev-vdW-DF2_zero_point_change_to_the_top_eV": -0.17, "rev-vdW-DF2_prefactor_over_the_top_at_300_°C_per_s": "1.6e+12", "log10_rate_constant_per_s": {"rev-vdW-DF2": [7.0, 7.9, 8.6], "r²SCAN+rVV10": [6.7, 7.7, 8.4], "optB88-vdW": [6.0, 7.1, 7.9], "RPBE": [4.0, 5.5, 6.5], "range": [3.0, 2.4, 2.1], "range_without_RPBE": [1.0, 0.8, 0.7]}}, "backward": {"rev-vdW-DF2_zero_point_change_to_the_top_eV": -0.02, "rev-vdW-DF2_prefactor_over_the_top_at_300_°C_per_s": "1.3e+13", "log10_rate_constant_per_s": {"rev-vdW-DF2": [3.4, 5.2, 6.4], "r²SCAN+rVV10": [3.2, 5.0, 6.2], "optB88-vdW": [3.2, 5.0, 6.2], "RPBE": [4.2, 5.8, 6.9], "range": [1.0, 0.8, 0.7], "range_without_RPBE": [0.2, 0.2, 0.2]}}}, "in_rev-vdW-DF2": {"apart": {"C2H5*": "C to 1 Si and 1 Ti; H to 1 Ti", "CH3CH*": "C to 1 Si and 2 Ti; H to 1 Ti (×2); C to 1 Ti", "H*": "H to 1 Si and 2 Ti"}, "along_the_path": {"before": {"eV_against_the_top_on_the_structures_mesh": -0.66, "parting_C1–H2_Å": 1.13, "bonded": "C to 1 Si and 2 Ti; H to 1 Ti (×2); C to 1 Ti"}, "top": {"eV_against_the_top_on_the_structures_mesh": 0.0, "parting_C1–H2_Å": 1.62, "bonded": "C to 1 Si and 2 Ti; H to 1 Si and 2 Ti; C to 1 Ti; H to 1 Ti"}, "after": {"eV_against_the_top_on_the_structures_mesh": -0.04, "parting_C1–H2_Å": 1.98, "bonded": "C to 1 Si and 2 Ti; H to 1 Si and 2 Ti; C to 1 Ti; H to 1 Ti"}}, "at_the_top": {"bonds_to_the_slab_Å": {"C1–Si(s)": [1.88], "C1–Ti(s)": [2.3, 2.52], "H2–Si(s)": [1.8], "H2–Ti(s)": [1.92, 1.93], "C4–Ti(s)": [2.56], "H6–Ti(s)": [2.1]}, "own_bonds_Å": {"C1–H3": 1.11, "C1–C4": 1.52, "C4–H5": 1.1, "C4–H6": 1.14, "C4–H7": 1.1}, "bader_charge_e": -1.29, "bader_charges_e": {"C1": -1.0, "H2": -0.34, "H3": 0.04, "C4": -0.02, "H5": 0.04, "H6": -0.05, "H7": 0.04}, "work_function_eV": {"clean": 4.59, "with_it": 4.02}, "d_band_centre_of_the_bonded_atoms_when_clean_eV": 1.05, "largest_move_of_a_slab_atom_Å": 0.26, "wavenumbers_cm-1": "590i 123 190 213 283 387 565 725 945 974 1007 1090 1167 1276 1352 1391 1504 2572 2847 2954 3011", "structure_Å": "C1 0.00 0.00 1.13; H2 -0.54 -1.31 0.33; H3 0.90 -0.56 1.47; C4 -1.13 0.01 2.14; H5 -1.03 0.84 2.85; H6 -2.17 0.16 1.71; H7 -1.20 -0.94 2.69; Ti(s) 0.99 -1.24 -0.82; Ti(s) -1.77 0.01 -0.34; Si(s) 0.35 1.53 0.08; Si(s) -1.32 -2.47 -0.80"}}, "run_times": ["a search for a fragment's poses with the learned potential PET-MAD (71 atoms): 100 s on 16 vCPUs (AMD EPYC).", "a search for a step's saddles with the learned potential PET-MAD (71 atoms): 705 s on 16 vCPUs (Intel Xeon).", "rev-vdW-DF2 search for a saddle and its ends in our DFT code, with the learned potential PET-MAD choosing the steps (71 atoms): 548 s on 16 vCPUs (Intel Xeon).", "rev-vdW-DF2 relaxation of a slab in our DFT code (64 atoms): 52 s on 16 vCPUs (Intel Xeon).", "rev-vdW-DF2 single point on a slab in our DFT code, with a search for lower electronic states, 3 runs (64 to 71 atoms): 60 to 711 s each on 16 vCPUs (AMD EPYC, Intel Xeon).", "r²SCAN+rVV10 single point on a slab in our DFT code, with a search for lower electronic states, 2 runs (64 to 71 atoms): 126 to 346 s each on 16 vCPUs (AMD EPYC, Intel Xeon).", "optB88-vdW single point on a slab in our DFT code, with a search for lower electronic states, 2 runs (64 to 71 atoms): 34 to 72 s each on 16 vCPUs (AMD EPYC, Intel Xeon).", "RPBE single point on a slab in our DFT code, with a search for lower electronic states, 2 runs (64 to 71 atoms): 27 to 32 s each on 16 vCPUs (AMD EPYC, Intel Xeon).", "searches for saddles and their ends with a learned potential, and not DFT (71 atoms): 15 s on one shared H100.", "rev-vdW-DF2 force constants of an adsorbate by finite differences in our DFT code, 2 runs (71 atoms): 419 to 465 s each on 16 vCPUs (Intel Xeon)."]}